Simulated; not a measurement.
{"formula": "Ti5GaAl4", "space_group": "P4/mmm", "property": "optical response and colour of a metal", "method": {"name": "r²SCAN", "program": "dft", "known_error": "In our tests on 21 metals, its reflectance near 633 nm missed the measured one by 4 percentage points in the median, but by 19 to 28 in copper, TiN and AuAl₂, and in an earlier test by 38 in VN."}, "notes": ["The spectrum is that of independent particles, without local fields or spin–orbit coupling. The free electrons' damping isn't calculated, but taken as 0.1 eV. The transitions between bands are smeared by 0.1 eV, and their lifetimes, which would smooth peaks and dips, are left out.", "A reflectance is a flat surface's at normal incidence, and the colour is that of its mirror reflection in daylight. They and ε are means over polarisations. The film is free-standing and has that mean ε, and the sunlight is AM1.5G. The sphere is far smaller than the wavelength, and a value for a range is a mean over photon energy.", "The lowest plasmon is taken as the first energy at which ε₁ rises through zero with an ε₂ under 2, or under 5 if that zero is sharp. The strongest peak of energy loss can lie far higher. Over 8 eV ε₁ often grazes zero, so the plasmon can be many eV wide, and another zero could have counted. Its energy hasn't been tested against measurement."], "values": {"unscreened_plasma_energy_of_free_electrons_eV": 4.86, "least_unscreened_plasma_energy_over_polarisations_eV": 4.2, "polarisation_of_plasmon_and_onset": "across c", "lowest_plasmon_eV": 16.95, "interband_onset_eV": null, "reflectance_percent": {"450 nm": 50, "550 nm": 49, "633 nm": 49, "650 nm": 50}, "permittivity_at_633_nm": {"ε1": 1.7, "ε2": 17}, "interband_ε2": {"0.5 eV": 44, "0.75 eV": 29, "1 eV": 20, "1.25 eV": 19, "1.5 eV": 18, "2 eV": 16, "3 eV": 13, "5 eV": 11}, "colour_CIELAB": {"L*": 75, "a*": 0, "b*": 0, "C*": 0}, "sunlight_absorbed_by_an_opaque_piece_percent": 44, "daylight_through_a_10_nm_film_percent": 27, "width_of_hyperbolic_range_eV": 0.0, "absorption_of_a_small_sphere_in_water_um2_per_um3": {"400 to 700 nm": 16, "700 to 1350 nm": 7.1}, "mean_interband_ε2_from_800_to_2500_nm": 25}, "structure": {"cell": {"a": 2.809, "c": 20.197}, "sites": [["Ti", "1a", 0, 0, 0], ["Ti", "2g", 0, 0, 0.2013], ["Ti", "2g", 0, 0, 0.4028], ["Ga", "1d", 0.5, 0.5, 0.5], ["Al", "2h", 0.5, 0.5, 0.1007], ["Al", "2h", 0.5, 0.5, 0.3021]], "relaxed_in": "r²SCAN", "starting_structure": "a guess, made by putting other elements into another crystal's structure, and relaxing or resizing it with learned potentials"}, "ground_state": {"method": "r²SCAN", "program": "dft", "energy_above_hull_meV_per_atom": 6, "magnetic_order": "none"}, "notes_on_the_results": {"notes": ["The free electrons' plasma energy is 4.86 eV (5.2 across c and 4.2 along c). The plasmon is given for light polarised across c, where the crystal conducts best. That polarisation's ε₁ first rises through zero at 1.50 eV, but with an ε₂ of 18 that is too damped to count as a plasmon. The lowest zero that is sharp, or has little loss, is the plasmon at 16.95 eV.", "Up to 8 eV, the mean ε₂ of the transitions between bands has a local peak of 13 at 6.2 eV. For light polarised across c, the ε₂ of the transitions between bands is already over 1 at 0.3 eV, the lowest energy that is looked at, so no onset is given. A clear window, in which it stays under 1 just above the plasmon, is looked for only where the plasmon lies under 5 eV.", "Between 0.5 and 5 eV, a small sphere of it in water absorbs with its most prominent peak at 4.28 eV, where its cross-section for each volume is 44 μm² per μm³ and ε is −0.23 + 9.1i for the polarisation that absorbs most. The sphere's plasmon needs ε₁ near −3.5 and a small ε₂.", "From 3.16 eV to 3.94 eV, ε₁ is negative for one polarisation and positive for another, and that is the widest of several such stretches. But to count as hyperbolic it has to be larger in size than ε₂ in both, and no such range is 0.05 eV wide. Within that stretch it comes nearest at 3.83 eV, where ε is 0.84 + 12i across c and −0.58 + 8.8i along c."]}, "run_times": {"this_property": ["r²SCAN single point with independent-particle optics (10 atoms, 484 k-points, 74 empty bands, k·p interpolation between the k-points): 24 min on 4 vCPUs (AMD EPYC)."]}}